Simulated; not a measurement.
{"formula": "Sr2IrSn6", "space_group": "Amm2", "property": "plasma frequency and Fermi velocity", "method": {"name": "r²SCAN", "program": "The DFT code and BoltzTraP2 26.3.1", "known_error": "In our tests on 28 metals, its plasma frequencies missed the measured ones by 13% in the median and were mostly too high, most of all in the magnets Fe and FeSn, at 1.7 and 2.6 times the measured."}, "notes": ["BoltzTraP2 interpolated the bands from 983 irreducible k-points. The sums over the Fermi surface are at 300 K, without spin–orbit coupling. The plasma frequency is Drude's, unscreened. All electrons are taken to have one mean free path λ, which isn't calculated. Correlations that make electrons heavier are left out.", "The remaining notes are on the crystal's structure and ground state.", "r²SCAN puts grey tin, the reference for Sn, about 0.1 eV per atom too far below white tin, the metal (against the real difference in Mehl et al., arXiv:2010.07168). So a metal's formation energy can be about 0.1 eV too high for each Sn atom, as our fit to measured intermetallics also finds, with a wide scatter. That changes its energy above the hull only where elemental Sn is a competing phase."], "values": {"plasma_frequency_eV": 3.98, "rms_fermi_velocity_1e5_m_per_s": 5.94, "resistivity_times_mean_free_path_1e-16_ohm_m2": 20.5, "lowest_plasma_frequency_eV": 1.62, "highest_plasma_frequency_eV": 4.78, "resistivity_times_mean_free_path_along_best_axis_1e-16_ohm_m2": 14.3, "resistivity_times_mean_free_path_along_worst_axis_1e-16_ohm_m2": 99.5}, "structure": {"cell": {"a": 4.601, "b": 4.455, "c": 25.355}, "sites": [["Sr", "2a", 0, 0, 0], ["Sr", "2a", 0, 0, 0.3305], ["Ir", "2b", 0.5, 0, 0.5534], ["Sn", "2a", 0, 0, 0.6082], ["Sn", "2a", 0, 0, 0.7216], ["Sn", "2b", 0.5, 0, 0.1102], ["Sn", "2b", 0.5, 0, 0.2242], ["Sn", "2b", 0.5, 0, 0.4511], ["Sn", "2b", 0.5, 0, 0.8815]], "relaxed_in": "r²SCAN", "starting_structure": "a calculated one from the Alexandria database"}, "ground_state": {"method": "r²SCAN", "program": "dft", "energy_above_hull_meV_per_atom": 97, "magnetic_order": "none"}, "notes_on_the_results": {"notes": ["The plasma frequency is 4.78 eV along a, 4.71 along b and 1.62 along c, with a root mean square of 3.98. On their own k-mesh, these sums have 0.50 states per eV and atom at the Fermi level.", "The resistivity times λ is 14.3 × 10⁻¹⁶ Ω m² along a, 15.0 along b and 99.5 along c, with a harmonic mean of 20.5."]}, "run_times": {"this_property": ["r²SCAN single point with band energies, 7 runs (9 atoms, 243 k-points): from 14 s (bands at 152 k-points) to 72 s (bands at 983 k-points) on 16 vCPUs, summing to 4.8 min.", "BoltzTraP2, band interpolation and Boltzmann transport, 4 runs (9 atoms, 6 bands): from 6 s (417 irreducible k-points) to 15 s (983 irreducible k-points) on 4 vCPUs, summing to 37 s.", "Together these used 79 vCPU-minutes."]}}